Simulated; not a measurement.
{"material": "amorphous SiO₂/largely crystalline HfO₂ with an oxide layer of 75% Sc and 25% In", "family": "dipole layers between amorphous silica and largely crystalline hafnia", "design": {"dopant": "Sc", "codopant": "In", "share": 25}, "added_cations_1e14_per_cm2": {"In": 1.81, "Sc": 5.44}, "method": "Learned potentials made this structure. NEP89 quenched the two films, and PET-MAD relaxed them, and then, with every mass set to 25 u, melted the middle of the stack at 5000 K, held it at 3200 K for 4.5 ps, cooled it to 1400 K in 9 ps and then to 100 K, and relaxed it. r²SCAN at 500 eV (PAW, Γ point, dipole correction) then relaxed it for up to 12 steps, towards 0.12 eV/Å. Atoms tagged 0 stayed where the potentials put them, and those tagged 2 moved as one body. The undoped stacks' and crystalline oxides' values were calculated beforehand in the DFT code, with the same PAW files. A threshold shift is the vacuum step of a blank, which is the same stack with a layer of HfO₂, less this stack's.", "check_against_measurements": "This method missed its check: for six elements, differences between mean shifts were 0.32 V off, where 0.25 was allowed and predicting no change gives 0.44. That supports a large change's direction, and not its size. The other quantities are unchecked. No measured shift was compared for In. Measured with Sc alone, in other stacks: −0.05 V for a whole film of its oxide, with fixed charge taken out (Adachi et al., ECS Transactions 11(4), 157, 2007).", "limits": "There is no silicon channel, gate metal or fixed charge, and the layer was put at the interface by hand. The potentials have no explicit long-range electrostatics. PET-MAD's energies favour large dipoles more than r²SCAN's do, so it probably exaggerates differences between layers. The slab's free faces can set its gap. The melt's height is fixed by an assumed volume for each oxide, which the added thickness mostly repeats.", "note": "This is one small glass. Its step scatters from glass to glass by 0.6 to 1.2 V, depending on the layer, so only the mean of many is a prediction. A state's shares are as the DFT code divides it among the atoms, and another division would give other shares.", "zero_of_the_shifts": "The blank only adds HfO₂ to HfO₂, which should shift nothing, yet its vacuum step lies 0.26 ± 0.05 V from that of the stack with no layer, for an unknown cause. So the zero of these shifts is unsure by about that much, and those from the blank were mostly more negative than the measured ones. This layer's mean shift is negative from the blank and positive from the stack with no layer, so the calculation doesn't show which way it moves a threshold.", "threshold_shift_of_all_cells_V": {"mean": -0.006, "standard_error": 0.071, "cells": 124, "mean_from_the_stack_with_no_layer": 0.261}, "r2SCAN": {"vacuum_step_hafnia_less_silica_eV": -2.051, "slab_gap_eV": 3.9, "highest_filled_state_shares": {"O": 0.95, "Si": 0.03, "Hf": 0.0, "In": 0.0, "Sc": 0.01}, "lowest_empty_state_shares": {"O": 0.39, "Si": 0.0, "Hf": 0.58, "In": 0.0, "Sc": 0.03}, "threshold_shift_V": 0.197, "largest_force_left_eV_per_angstrom": 0.117, "dopants": {"In": {"effective_coordination_number": 4.38, "oxygen_bond_angstrom": 2.067, "share_of_its_oxygens_on_Si": 0.67, "share_of_its_oxygens_on_Hf": 0.22}, "Sc": {"effective_coordination_number": 5.1, "oxygen_bond_angstrom": 2.107, "share_of_its_oxygens_on_Si": 0.46, "share_of_its_oxygens_on_Hf": 0.58}}, "Si_O_Si_bridges": 39, "oxygens_on_one_Si": 18, "O_O_bonds": 0}, "structure_from_the_learned_potentials": {"cell_angstrom": [10.5, 10.5, 29.0], "elements": "O O O O O O O O O O Si O O Si O Si O Si Si Si O O Si O Si Si O O O O O O O O O Si Si Si Si O O O O Si Si Si Si O O O O O O Si O Si Si Si O Si Si O O O Si O O O O O O O Hf O O Hf O O O Hf Hf O Hf O Hf Hf Hf Hf O Hf O O Hf O O O Hf Hf Hf O O O O O O O O O O O O Hf Hf O Hf Hf O O O Hf O O Hf O O O O O Hf O O O O O O Hf O O Hf O O O O Hf O O In Sc O O In O O O O O Sc Sc Sc O O O Sc Sc", "tags": "00000010100110011001011100111000000101111111001101010010101110101011111111121122221111221121212211222221111222121122121111112121212212212211222211111111111111111111", "positions_angstrom": [[5.554, 1.892, 6.406], [6.562, 4.452, 5.898], [10.26, 9.547, 7.844], [0.335, 1.472, 8.963], [4.855, 10.169, 7.771], [3.696, 0.195, 5.43], [9.642, 2.623, 11.428], [0.95, 10.071, 5.517], [9.795, 8.621, 12.569], [6.982, 8.707, 7.872], [5.445, 3.518, 6.701], [3.019, 4.448, 13.884], [3.878, 0.812, 12.147], [2.313, 3.588, 6.334], [0.058, 5.784, 8.109], [3.56, 7.475, 9.917], [7.21, 1.442, 14.514], [0.138, 5.9, 6.495], [1.889, 1.726, 8.566], [4.34, 3.989, 13.066], [4.656, 7.613, 8.676], [3.146, 8.955, 10.349], [1.504, 4.65, 14.379], [8.042, 3.763, 9.731], [2.177, 0.62, 5.89], [10.296, 10.442, 9.172], [7.601, 3.886, 12.36], [9.888, 9.953, 15.047], [7.088, 1.656, 10.971], [8.821, 9.131, 5.813], [3.919, 3.954, 6.243], [5.776, 3.847, 8.291], [0.394, 7.495, 6.145], [2.238, 0.575, 7.499], [6.264, 9.827, 5.63], [5.242, 9.102, 15.01], [7.304, 8.705, 6.258], [10.063, 0.184, 16.443], [0.793, 5.927, 9.586], [8.258, 4.448, 19.525], [8.732, 10.491, 9.785], [6.205, 5.515, 10.29], [4.348, 6.95, 11.264], [3.133, 2.007, 11.325], [7.601, 5.665, 6.341], [6.919, 4.729, 9.095], [7.378, 0.036, 10.701], [1.361, 8.552, 16.228], [7.612, 5.646, 7.963], [2.344, 6.466, 9.46], [9.173, 5.46, 5.894], [7.284, 10.106, 12.278], [2.057, 3.175, 7.882], [10.387, 9.056, 6.301], [0.545, 9.649, 10.391], [5.102, 0.3, 6.287], [5.778, 6.241, 11.675], [5.566, 8.991, 8.637], [0.758, 4.547, 10.485], [0.334, 8.336, 11.346], [8.08, 2.977, 11.145], [7.103, 7.134, 5.804], [5.308, 5.263, 12.907], [1.957, 2.213, 5.468], [0.494, 3.469, 11.701], [1.336, 4.87, 5.984], [6.125, 9.715, 10.013], [6.955, 7.128, 12.223], [3.97, 3.376, 11.603], [10.459, 7.064, 10.413], [2.964, 1.645, 9.765], [4.852, 0.182, 15.413], [4.793, 3.023, 18.326], [6.88, 9.14, 15.105], [8.309, 9.619, 19.755], [1.288, 7.21, 22.037], [5.199, 2.87, 13.879], [8.334, 6.946, 19.907], [8.287, 5.844, 23.513], [10.038, 4.545, 23.142], [4.79, 1.961, 22.04], [4.79, 5.842, 23.509], [10.07, 5.389, 19.415], [8.356, 1.68, 19.778], [1.494, 3.092, 17.688], [8.267, 8.179, 18.328], [6.536, 9.794, 23.139], [6.54, 4.548, 23.14], [2.184, 9.714, 14.134], [6.577, 0.356, 19.432], [6.536, 8.321, 21.747], [1.199, 3.858, 15.774], [1.287, 1.959, 22.042], [9.208, 7.298, 14.912], [1.286, 8.65, 23.562], [8.286, 0.592, 23.517], [4.796, 8.188, 18.159], [10.005, 0.376, 19.511], [10.036, 9.796, 23.14], [3.039, 3.071, 21.756], [10.038, 3.071, 21.754], [8.285, 8.651, 23.559], [4.791, 3.401, 23.567], [4.92, 9.098, 13.427], [3.037, 9.511, 17.882], [4.82, 6.951, 19.875], [4.771, 4.412, 19.804], [4.784, 0.592, 23.512], [10.038, 8.321, 21.75], [3.038, 8.322, 21.75], [8.315, 4.281, 15.83], [8.287, 7.209, 22.035], [3.047, 5.543, 19.442], [10.068, 3.917, 17.847], [4.787, 7.21, 22.036], [3.039, 4.545, 23.142], [1.163, 1.694, 19.656], [1.288, 5.84, 23.51], [3.038, 7.003, 18.063], [6.526, 5.546, 19.424], [1.236, 9.656, 19.633], [1.629, 2.319, 11.836], [1.358, 8.191, 18.204], [1.198, 6.881, 19.87], [8.288, 3.402, 23.567], [8.858, 1.183, 16.947], [10.035, 5.792, 21.555], [4.836, 9.716, 19.556], [8.288, 1.959, 22.042], [6.716, 9.529, 17.792], [1.287, 3.399, 23.57], [3.03, 0.543, 21.556], [1.37, 4.369, 19.441], [3.038, 5.794, 21.556], [10.033, 0.543, 21.557], [3.007, 0.378, 19.409], [4.787, 8.65, 23.563], [6.535, 0.544, 21.556], [0.601, 8.301, 14.329], [4.799, 1.708, 19.921], [1.285, 0.591, 23.514], [6.539, 5.794, 21.552], [6.54, 3.072, 21.753], [3.036, 9.797, 23.14], [3.187, 1.69, 17.839], [3.212, 4.213, 17.766], [7.927, 8.385, 13.44], [8.155, 3.18, 17.85], [4.545, 8.167, 16.083], [0.974, 0.976, 16.708], [7.24, 3.52, 14.291], [1.586, 7.998, 12.355], [6.36, 1.657, 17.8], [9.929, 9.554, 17.751], [1.026, 6.18, 14.739], [6.593, 7.022, 17.99], [5.732, 0.796, 13.274], [3.237, 9.279, 12.322], [2.628, 10.247, 15.969], [9.948, 6.783, 17.802], [6.362, 4.213, 17.836], [0.479, 4.198, 13.166], [6.965, 0.48, 16.189], [9.755, 5.709, 15.902]]}, "structure_after_r2SCAN": {"cell_angstrom": [10.5, 10.5, 29.0], "elements": "O O O O O O O O O O Si O O Si O Si O Si Si Si O O Si O Si Si O O O O O O O O O Si Si Si Si O O O O Si Si Si Si O O O O O O Si O Si Si Si O Si Si O O O Si O O O O O O O Hf O O Hf O O O Hf Hf O Hf O Hf Hf Hf Hf O Hf O O Hf O O O Hf Hf Hf O O O O O O O O O O O O Hf Hf O Hf Hf O O O Hf O O Hf O O O O O Hf O O O O O O Hf O O Hf O O O O Hf O O In Sc O O In O O O O O Sc Sc Sc O O O Sc Sc", "tags": "00000010100110011001011100111000000101111111001101010010101110101011111111121122221111221121212211222221111222121122121111112121212212212211222211111111111111111111", "positions_angstrom": [[5.554, 1.892, 6.406], [6.562, 4.452, 5.898], [10.26, 9.547, 7.844], [0.335, 1.472, 8.963], [4.855, 10.169, 7.771], [3.696, 0.195, 5.43], [9.623, 2.584, 11.387], [0.95, 10.071, 5.517], [9.764, 8.603, 12.421], [6.982, 8.707, 7.872], [5.445, 3.518, 6.701], [2.979, 4.566, 13.755], [3.872, 0.891, 12.069], [2.313, 3.588, 6.334], [0.058, 5.784, 8.109], [3.546, 7.455, 9.88], [7.148, 1.517, 14.339], [0.138, 5.9, 6.495], [1.889, 1.726, 8.566], [4.297, 4.065, 12.974], [4.656, 7.613, 8.676], [3.115, 8.944, 10.258], [1.454, 4.732, 14.214], [8.047, 3.747, 9.688], [2.177, 0.62, 5.89], [10.296, 10.442, 9.172], [7.6, 3.925, 12.278], [9.776, 9.985, 14.802], [7.05, 1.666, 10.953], [8.821, 9.131, 5.813], [3.919, 3.954, 6.243], [5.776, 3.847, 8.291], [0.394, 7.495, 6.145], [2.238, 0.575, 7.499], [6.264, 9.827, 5.63], [5.18, 9.128, 14.79], [7.304, 8.705, 6.258], [9.989, 0.202, 16.196], [0.81, 5.897, 9.547], [8.156, 4.49, 19.221], [8.736, 10.51, 9.763], [6.175, 5.5, 10.269], [4.309, 6.934, 11.236], [3.122, 2.088, 11.273], [7.601, 5.665, 6.341], [6.919, 4.729, 9.095], [7.379, 0.051, 10.652], [1.317, 8.649, 15.994], [7.612, 5.646, 7.963], [2.355, 6.426, 9.428], [9.173, 5.46, 5.894], [7.316, 10.126, 12.221], [2.057, 3.175, 7.882], [10.387, 9.056, 6.301], [0.572, 9.651, 10.36], [5.102, 0.3, 6.287], [5.758, 6.268, 11.626], [5.566, 8.991, 8.637], [0.753, 4.494, 10.388], [0.338, 8.308, 11.25], [8.071, 2.973, 11.103], [7.103, 7.134, 5.804], [5.339, 5.294, 12.888], [1.957, 2.213, 5.468], [0.458, 3.462, 11.62], [1.336, 4.87, 5.984], [6.119, 9.728, 10.002], [6.944, 7.17, 12.11], [3.933, 3.479, 11.501], [10.463, 7.03, 10.354], [2.972, 1.652, 9.742], [4.792, 0.198, 15.218], [4.705, 3.055, 18.032], [6.81, 9.164, 14.933], [8.239, 9.654, 19.448], [1.198, 7.236, 21.725], [5.09, 2.9, 13.78], [8.247, 6.979, 19.601], [8.198, 5.87, 23.201], [9.948, 4.571, 22.83], [4.701, 1.987, 21.728], [4.701, 5.868, 23.197], [9.987, 5.41, 19.134], [8.261, 1.72, 19.506], [1.404, 3.108, 17.451], [8.184, 8.197, 18.023], [6.446, 9.82, 22.827], [6.451, 4.574, 22.828], [2.087, 9.84, 13.925], [6.488, 0.38, 19.145], [6.447, 8.347, 21.435], [1.105, 3.908, 15.57], [1.197, 1.985, 21.729], [9.158, 7.327, 14.77], [1.197, 8.676, 23.25], [8.196, 0.618, 23.204], [4.717, 8.225, 17.876], [9.9, 0.425, 19.187], [9.946, 9.822, 22.828], [2.949, 3.097, 21.443], [9.948, 3.097, 21.442], [8.195, 8.677, 23.247], [4.702, 3.427, 23.254], [4.885, 9.15, 13.209], [2.974, 9.532, 17.628], [4.735, 6.975, 19.568], [4.686, 4.434, 19.514], [4.695, 0.618, 23.2], [9.948, 8.347, 21.438], [2.948, 8.348, 21.438], [8.243, 4.312, 15.66], [8.198, 7.235, 21.722], [2.965, 5.569, 19.136], [9.989, 3.934, 17.606], [4.697, 7.236, 21.723], [2.949, 4.571, 22.83], [1.08, 1.735, 19.361], [1.199, 5.866, 23.198], [2.949, 7.031, 17.768], [6.431, 5.572, 19.109], [1.142, 9.704, 19.343], [1.623, 2.349, 11.82], [1.28, 8.229, 17.938], [1.116, 6.906, 19.581], [8.199, 3.428, 23.254], [8.796, 1.186, 16.766], [9.946, 5.818, 21.242], [4.748, 9.744, 19.293], [8.198, 1.985, 21.73], [6.608, 9.546, 17.545], [1.198, 3.425, 23.257], [2.941, 0.569, 21.243], [1.293, 4.4, 19.175], [2.948, 5.82, 21.243], [9.944, 0.569, 21.244], [2.929, 0.408, 19.115], [4.698, 8.676, 23.251], [6.445, 0.57, 21.243], [0.559, 8.338, 14.149], [4.7, 1.738, 19.618], [1.195, 0.617, 23.202], [6.45, 5.82, 21.24], [6.451, 3.098, 21.44], [2.947, 9.823, 22.828], [3.114, 1.697, 17.52], [3.121, 4.234, 17.487], [7.921, 8.405, 13.334], [8.067, 3.215, 17.576], [4.46, 8.168, 15.82], [0.883, 1.011, 16.466], [7.088, 3.6, 14.171], [1.581, 7.98, 12.267], [6.288, 1.692, 17.534], [9.858, 9.546, 17.468], [0.989, 6.252, 14.598], [6.517, 7.042, 17.68], [5.73, 0.837, 13.068], [3.169, 9.37, 12.189], [2.585, 10.354, 15.744], [9.889, 6.801, 17.536], [6.251, 4.246, 17.527], [0.422, 4.291, 13.023], [6.907, 0.5, 15.965], [9.705, 5.704, 15.695]]}, "run_times": ["melt and quench of 2 cells with the learned potential PET-MAD, 64 runs (164 atoms): 2,433 to 5,319 s each on 4 vCPUs (AMD EPYC, Intel Xeon).", "r²SCAN relaxation, 126 runs (164 atoms): 102 to 1,076 s each on 16 vCPUs (AMD EPYC, Intel Xeon).", "HSE06 single point, 4 runs (164 atoms): 652 to 1,494 s each on 16 vCPUs (AMD EPYC, Intel Xeon)."]}